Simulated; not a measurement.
{"formula": "CrVWO6", "space_group": "P-31c", "property": "magnetocrystalline anisotropy and orbital moments", "method": {"name": "r²SCAN with spin–orbit coupling, in the projected form, by second variation, without the spins' canting", "program": "dft", "known_error": "Our tests hardly cover such a crystal, and so don't give its error. r²SCAN has no unique form for spins that can tilt. On 60 random magnets with small cells, in the DFT code but with older PAW data and coarser k-meshes, the spin–orbit part in its multicollinear form, which we trust less, differed from the projected form's by a median of 21%, and had the other sign for 6."}, "notes": ["With so heavy an element, second variation can be a third off a self-consistent result.", "The anisotropy is for 0 K, and includes the dipolar energy. We haven't tested the orbital moments against measurements.", "The remaining notes are on the crystal's structure and ground state.", "In our tests on oxides, the gap in r²SCAN with a U missed measured ones by 0.5 eV on average, and was about as often too wide as too narrow.", "r²SCAN+U can choose the wrong magnetic order, or give one to a crystal that really has none."], "caution": "Some of these results are doubtful; see the notes after them.", "values": {"anisotropy_constant_MJ_per_m3": -0.35, "anisotropy_energy_meV_per_magnetic_atom": -0.1, "easy_plane_at_right_angles_to": "c", "direction_is_clear_of_the_known_error": null, "field_that_turns_it_out_of_the_plane_T": 1.4, "spin_magnetisation_T": 0.62, "orbital_moments_μB": {"spins along c": {"Cr": -0.018, "V": -0.038, "W": -0.011}, "spins along [1 −1 0]": {"Cr": -0.021, "V": -0.037, "W": -0.018}}}, "structure": {"cell": {"a": 4.963, "c": 8.836}, "sites": [["Cr", "2c", "1/3", "2/3", 0.25], ["V", "2b", 0, 0, 0], ["W", "2d", "2/3", "1/3", 0.25], ["O", "12i", 0.0104, 0.3435, 0.6306]], "relaxed_in": "r²SCAN+U (U = 1 eV on Cr, 1 eV on V and 3 eV on W)", "starting_structure": "a calculated one from the Alexandria database"}, "ground_state": {"method": "r²SCAN+U", "program": "dft", "energy_above_hull_meV_per_atom": 66, "magnetic_order": "ferromagnetic"}, "notes_on_the_results": {"notes": ["These values may be far off, even in sign, since it is an insulator whose V has 2 of one spin's d orbitals, and none of the other's, over 80% full.", "Spin–orbit coupling is added to the collinear state by second variation. In r²SCAN the spin moments within atomic spheres are Cr 2.38, V 1.57, W 0.06 μB. This calculation leaves out the U, so its moments and gap differ from the ground state's. The magnetic atoms are taken to be those of Cr and V. Without spin–orbit coupling, and on a rough k-mesh, the gap is about 0.3 eV.", "The spins come out lying in the plane at right angles to c. Along c they cost 0.102 meV per magnetic atom more, so K = −0.346 MJ/m³, to within about 0.002 from the k-points and their smearing. In our tests on insulators semilocal functionals have missed by as much as this K, so which direction is easiest is in some doubt.", "In meV per magnetic atom, the energy along [1 −1 0] less that along c is made of −0.102 from spin–orbit coupling in second variation and +0.000 from the dipolar fields between the atoms (without a sample's shape). Half the change in each element's spin–orbit energy is Cr −0.026, V −0.062, W −0.009, O −0.004. That splits what two elements cause together equally between them, and would add up to the first part if second order were exact.", "Orbital moments are means over a site's atoms, projected on orthogonalised (Löwdin) atomic orbitals, in second variation, and positive where parallel to the atom's spin.", "As a magnet it has no easy axis, and so no magnetic hardness.", "The dipolar part is summed over the spin density of the run without spin–orbit coupling. It leaves out each atom's field on itself, taking an atom to be all the points that lie nearest to it. With touching spheres as the atoms, it would be +0.002 meV per magnetic atom, in place of +0.000.", "In its projected form, r²SCAN sees the spin density only along the direction that is being tested, so a tilt of the spins away from that direction has no exchange field. Symmetry lets the spins cant when they lie along some of these directions. The projected form leaves out the energy of that canting, which can exceed the whole anisotropy, and reverse its sign. Second variation in the multicollinear form, which includes canting but can also give an ion a false anisotropy, above all one of spin ½, would make the whole energy along [1 −1 0] less that along c −0.125 meV per magnetic atom, in place of −0.102.", "The finest k-mesh has 600 points, with a smearing of 0.05 eV. The directions are compared by their free energies at that smearing. The PAW data and the cutoff, of 594 eV, are the defaults of the DFT code."]}, "run_times": {"this_property": ["r²SCAN single point (18 atoms, 75 k-points, spin-polarised): 51 s on 4 vCPUs (Intel Xeon).", "NumPy and SciPy, dipolar sum over the spin density: 26 s on 4 vCPUs (Intel Xeon).", "r²SCAN single point with force-theorem magnetic anisotropy, continued from the converged state, 2 runs (18 atoms, 75 k-points, 600-point k-mesh for the non-self-consistent bands, spin-polarised): 7.3 to 8.0 min each on 4 vCPUs (Intel Xeon).", "Together these used 66 vCPU-minutes."]}}